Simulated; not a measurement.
{"formula": "CsRbAs", "space_group": "Pmma", "property": "Bader charges", "method": {"name": "r²SCAN+rVV10, with Bader's analysis of the density", "program": "our DFT code", "known_error": "In our tests on over 100 crystals, our DFT code's and VASP's mean charges of an element differed by 0.01 e in the median, and by about 0.3 e at most, in perchlorates, where our DFT code's match a calculation with all the electrons."}, "notes": ["Sites are numbered by element in the order of the structure's list, and are given only where an element's atoms differ by 0.05 e or more.", "A Bader charge is not an oxidation state: in a salt it's usually smaller, and in an alloy it also counts how the atoms share the space.", "Our own script averages the atoms' charges, and gives any maximum of the density on a bond between two like atoms of a non-metal or metalloid to those atoms.", "Electrons between the atoms, as in an electride, count as an atom's unless the density has a maximum there."], "caution": "The crystal's structure or ground state is in some doubt; see the notes after the results.", "structure": {"cell": {"a": 14.935, "b": 5.617, "c": 9.172}, "sites": [["Cs", "2e", 0.25, 0, 0.1194], ["Cs", "4i", 0.0428, 0, 0.7911], ["Rb", "2f", 0.25, 0.5, 0.7825], ["Rb", "4j", 0.1259, 0.5, 0.4095], ["As", "2e", 0.25, 0, 0.5313], ["As", "4j", 0.0766, 0.5, 0.039]], "relaxed_in": "r²SCAN+rVV10", "starting_structure": "a calculated one from the Alexandria database"}, "values": {"mean_charges_e": {"Cs": 0.64, "Rb": 0.69, "As": -1.33}, "charges_of_unlike_sites_e": {"As1": -1.89, "As2": -1.05}, "mean_basin_volumes_Å3": {"Cs": 44.0, "Rb": 34.5, "As": 49.8}}, "ground_state": {"method": "r²SCAN+rVV10", "program": "our DFT code", "energy_above_hull_meV_per_atom": 48, "magnetic_order": "ferromagnetic", "kind_of_order_is_decided_in_this_method": false}, "notes_on_the_results": {"notes": ["The remaining notes are on the crystal's structure and ground state.", "The magnetic order is undecided, since a rougher run with opposed spins, which are slight within the atomic spheres, ended near or below parallel spins and wasn't followed up. DFT often gives a metal weak moments that the real one lacks, so this one's may not be real."]}, "run_times": {"this_property": ["Our DFT code, r²SCAN+rVV10 single point with Bader charges (18 atoms, 120 k-points, spin-polarised): 3.4 min on 16 vCPUs (Intel Xeon)."]}}